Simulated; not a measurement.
{"property": "XPS core-level shifts at a defect", "host": "silicon", "formula": "Si", "space_group": "Fd-3m", "defect": "Bi on a site of Si next to an interstitial C", "symbol": "Bi_Si–C_i(+1)", "charge": 1, "series": ["Core-level shifts of Bi in silicon", "Core-level shifts of C in silicon", "Core-level shifts of the host's atoms around a guest on a site of Si next to an interstitial C in silicon"], "method": "Every value is calculated by DFT, and not measured, in the plane-wave PAW program VASP 6.6.1. The cell has 216 sites, on a lattice from r²SCAN in our DFT code, with one mean-value k-point, a cutoff of 410 eV and the PAW files Bi_d, C and Si_GW. The start is the lowest state of this charge in an earlier search of many sites, shapes and spins, in r²SCAN and HSE06. Its relaxation is in the meta-GGA r²SCAN, as a closed shell. That state's bonds, charges and core levels are used to choose at most three atoms, within 5.5 Å of the defect. On that structure, r²SCAN, the screened hybrid HSE06 and the GGA PBEsol give each one's binding energy as the difference of two total energies (ΔSCF), without and with a whole core hole. Its electron leaves the cell, the valence electrons relax, and the atoms and the other core electrons are held. The hole has no spin, and there is no spin–orbit coupling. Such an energy holds a constant of the PAW file, so only its shift is given, from a reference in the same supercell. Our own code aligns each cell with the perfect one by its far atoms' core levels, and takes out the potential of a charged defect's images, as Kumagai and Oba's point charges (Phys. Rev. B 89, 195205) in the crystal's calculated static permittivity. The warm-ups start from neutral atoms' density, which in a charged cell draws a harmless warning from VASP's mixer (BRMIX).", "definitions": "A positive shift is to a higher binding energy. It's that between two peaks of one sample, with one Fermi level, in the limit of few defects. A defect that moves the Fermi level also moves all the peaks together, which isn't counted. A charged defect's own potential is counted, with no screening by free carriers or by a nearby defect of the other sign. The initial-state part is from the Kohn–Sham core level in the ground state, and the screening part is the rest, which is negative where the electrons screen the hole better than at the reference. The final state is the one that an SCF with a closed shell reached, and there are no satellites, widths or intensities. Few atoms lie beside a dilute defect, so a shift doesn't show that its peak could be seen. A small v is a vacancy.", "lab_check": "This method missed its lab check, whose mark was a mean miss of 25%. On 36 shifts of a host's atom with one or two known bonds changed, r²SCAN's mean miss was 0.63 eV, or 56% of the measured shifts' mean size (59% in HSE06 and 52% in PBEsol). Of the 34 that were measured at 0.3 eV or more, it gave 33 the right sign and 1 almost no shift, but it gave the smaller shift of Si–H in silicon the wrong sign. All are lines of O, C, Si, Ge or As, so no metal's line was checked, and none was measured at a lone defect in a bulk crystal. They are of the same bond at a surface, at an interface or in a film, where its strain, screening and charge differ. Our shift was too large in 13 of the 14 where our defect was charged (mostly O–H), and too small in 15 of the 22 where it was neutral. On 6 shifts between two forms of a guest, mostly in heavily doped or implanted samples, r²SCAN's mean miss was 2.55 eV (89%), with every sign right. Most of that miss is from two shifts in SiO₂ between forms of opposite charge, which it made about 2.5 times too large.", "known_error": "In our tests in r²SCAN, a cell about twice as large moved 35 shifts at 16 charged defects by a mean 0.02 eV (1.5% of their mean size) and at most 0.08, and 12 shifts at 6 neutral ones by a mean 0.04 eV (6%) and at most 0.15, at a deep defect in silicon. A cutoff of 600 eV with harder PAW files for the light elements moved 20 shifts by a mean 0.01 eV (0.7%). Like atoms' core levels in the perfect cells differ by up to 0.04 eV, and mostly by under 0.01, so a shift of under 0.1 eV means little. Searching 61 defects again, with three times the random moves, found a lower state at 7 of their 183 stable charges (4%).", "notes": ["With one k-point, atoms that should be alike beside a deep defect in silicon can differ in their places and shifts, and the most shifted of them is the one given. ", "Bi's PAW file holds its 5s and 5p shells frozen. It wasn't tested, but in our tests on gas molecules such files made W's and Pt's 4f shifts 31 and 4% larger than all-electron ΔSCF's in PySCF.", "In our tests on a few gas molecules, the frozen core of this PAW file for Si made Si 2p shifts about 10% larger than all-electron ΔSCF's in PySCF with bonds to F or Cl, and about 20% with bonds to O."], "lines": [{"line": "Bi 4f", "atom": "Bi1", "which": "the defect's own Bi", "neighbours_in_r²SCAN": "4 Si at 2.64 to 2.76 Å", "against": "the line of Bi_Si(+1) in the same crystal", "shift_eV": {"r²SCAN": -0.08, "HSE06": -0.06, "PBEsol": -0.08}, "agreement_between_methods": "The three methods agree that it's within 0.1 eV of zero. They span 0.02 eV.", "parts_in_r²SCAN_eV": {"initial_state": -0.03, "screening": -0.05}, "alignment_and_images_included_in_r²SCAN_eV": 0.01, "reference_sites_in_r²SCAN": [{"neighbours": "4 Si at 2.62 Å"}]}, {"line": "C 1s", "atom": "C2", "which": "the defect's own C", "neighbours_in_r²SCAN": "3 Si at 1.74 to 1.81 Å", "against": "the line of C_Si(0) in the same crystal", "shift_eV": {"r²SCAN": -2.17, "HSE06": -2.26, "PBEsol": -2.03}, "agreement_between_methods": "The three methods agree on the sign. They span 0.23 eV, or 11% of their mean size.", "parts_in_r²SCAN_eV": {"initial_state": -2.23, "screening": 0.06}, "alignment_and_images_included_in_r²SCAN_eV": 0.3, "reference_sites_in_r²SCAN": [{"neighbours": "4 Si at 2.01 to 2.02 Å"}]}, {"line": "Si 2p", "atom": "Si4", "which": "the Si whose bonds the defect changes most, or one of several such, which is on or near a site of its own, 1.8 Å from the nearest part of the defect", "neighbours_in_r²SCAN": "1 C at 1.77 Å, 2 Si at 2.31 Å and 1 Bi at 2.76 Å", "against": "the line of Si in the perfect crystal", "shift_eV": {"r²SCAN": 0.69, "HSE06": 0.73, "PBEsol": 0.6}, "agreement_between_methods": "The three methods agree on the sign. They span 0.13 eV, or 19% of their mean size.", "parts_in_r²SCAN_eV": {"initial_state": 0.66, "screening": 0.03}, "alignment_and_images_included_in_r²SCAN_eV": 0.27, "reference_sites_in_r²SCAN": [{"neighbours": "4 Si at 2.36 Å"}]}], "structure_in_r²SCAN": {"shape": "One Bi lies on a 4-fold site of Si, with 4 Si at 2.64 to 2.76 Å. One C lies between the sites, with 3 Si at 1.74 to 1.81 Å. Those two atoms are 3.87 Å apart.", "largest_force_eV_per_Å": 0.02, "triplet_above_the_closed_shell_at_this_structure_and_k_point_eV": 0.37, "nearest_and_most_shifted_atoms": {"columns": "atom, x, y and z (Å from the defect's middle), and initial-state shift (eV; Bi 4f, C 1s and Si 2p) from its own site in the perfect crystal, or for one of the defect's own atoms from its reference", "rows": ["Bi1 1.311 -1.315 0.537 -0.03", "C2 -1.311 1.315 -0.537 -2.23", "Si3 -1.189 1.177 1.191 +0.81", "Si4 -0.166 0.177 -1.253 +0.66", "Si5 -2.539 2.543 -1.034 +0.26", "Si6 2.990 0.005 2.090 +0.55", "Si7 -0.005 -2.993 2.096 +0.55", "Si8 2.927 -2.922 -0.891 +0.69", "Si9 -4.020 1.222 -2.244 -0.01", "Si10 -1.219 4.024 -2.245 -0.01", "Si11 -1.285 -1.571 -2.273 +0.14", "Si12 1.581 1.291 -2.273 +0.14", "Si13 0.263 2.660 2.169 +0.24", "Si14 -2.669 -0.265 2.173 +0.23", "Si15 0.152 2.639 -3.577 +0.16", "Si16 -2.638 -0.151 -3.577 +0.14", "Si17 1.478 3.926 0.582 +0.36", "Si18 -3.928 -1.480 0.584 +0.36", "Si19 4.226 -4.225 0.590 +0.36"]}, "references": {"Bi_Si(+1)": "One Bi lies on a 4-fold site of Si, with 4 Si at 2.62 Å.", "C_Si(0)": "One C lies on a 4-fold site of Si, with 4 Si at 2.01 to 2.02 Å."}, "primitive_cell_Å": ["0.0000 2.7221 -2.7221", "-2.7221 -2.7221 0.0000", "0.0000 2.7221 2.7221"], "supercell_matrix": [[-3, -6, -3], [-3, 0, 3], [-3, 0, -3]], "nearest_image_Å": 16.3}, "run_times": ["r²SCAN relaxation in VASP, with core levels and a triplet's single point, 2 runs (216 to 217 atoms): 1,048 to 1,636 s each on 16 vCPUs (Intel Xeon).", "r²SCAN relaxation of the perfect cell in VASP, with core levels and Bader charges (216 atoms): 645 s on 16 vCPUs (AMD EPYC).", "r²SCAN relaxation in VASP, with core levels, a triplet's single point and Bader charges (216 atoms): 1,351 s on 16 vCPUs (AMD EPYC).", "r²SCAN single point in VASP, and its Bader charges in critic2 (216 atoms): 600 s on 16 vCPUs (AMD EPYC).", "r²SCAN single points without a core hole and with each, in VASP, from a semilocal warm-up, 4 runs (216 to 217 atoms): 837 to 1,452 s each on 16 vCPUs (AMD EPYC).", "HSE06 single point without a core hole, in VASP, from a semilocal warm-up, 4 runs (216 to 217 atoms): 1,360 to 1,664 s each on 16 vCPUs (AMD EPYC, Intel Xeon).", "HSE06 single point with a core hole, in VASP, from a semilocal warm-up, 6 runs (216 to 217 atoms): 1,426 to 2,372 s each on 16 vCPUs (AMD EPYC).", "PBEsol single points without a core hole and with each, in VASP, from a semilocal warm-up, 4 runs (216 to 217 atoms): 415 to 1,189 s each on 16 vCPUs (AMD EPYC).", "PBEsol single point without a core hole, in VASP, from a semilocal warm-up (216 atoms): 205 s on 16 vCPUs (AMD EPYC)."]}